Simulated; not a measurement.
{"formula": "Ti3TaCo2", "space_group": "P4/mmm", "property": "optical response and colour of a metal", "method": {"name": "r²SCAN", "program": "dft", "known_error": "In our tests on 21 metals, its reflectance near 633 nm missed the measured one by 4 percentage points in the median, but by 19 to 28 in copper, TiN and AuAl₂, and in an earlier test by 38 in VN."}, "notes": ["The spectrum is that of independent particles, without local fields or spin–orbit coupling. The free electrons' damping isn't calculated, but taken as 0.1 eV. The transitions between bands are smeared by 0.1 eV, and their lifetimes, which would smooth peaks and dips, are left out.", "A reflectance is a flat surface's at normal incidence, and the colour is that of its mirror reflection in daylight. They and ε are means over polarisations. The film is free-standing and has that mean ε, and the sunlight is AM1.5G. The sphere is far smaller than the wavelength, and a value for a range is a mean over photon energy. The dip is the lowest clear local minimum from 390 to 750 nm, and its place is only rough.", "These are the figures of the magnetic order that is given, and can change much with that order. The plasma energy and colour can be far off if the moments are false.", "The lowest plasmon is taken as the first energy at which ε₁ rises through zero with an ε₂ under 2, or under 5 if that zero is sharp. The strongest peak of energy loss can lie far higher. Over 8 eV ε₁ often grazes zero, so the plasmon can be many eV wide, and another zero could have counted. Its energy hasn't been tested against measurement.", "The remaining notes are on the crystal's structure and ground state.", "r²SCAN puts the magnetic metals Cr, Fe and Co too low in energy beside many of their compounds, so one that has been made can seem unstable, most of all where that element is among its competing phases.", "r²SCAN can give a metal moments that are too large, or that the real one lacks, and can choose the wrong order."], "caution": "The crystal's structure or ground state is in some doubt; see the notes after the results.", "values": {"unscreened_plasma_energy_of_free_electrons_eV": 3.89, "least_unscreened_plasma_energy_over_polarisations_eV": 2.72, "polarisation_of_plasmon_and_onset": "across c", "lowest_plasmon_eV": 17.45, "interband_onset_eV": null, "reflectance_percent": {"450 nm": 53, "550 nm": 51, "633 nm": 53, "650 nm": 54}, "permittivity_at_633_nm": {"ε1": 3.3, "ε2": 22}, "dip_in_reflectance": {"wavelength_nm": 530, "reflectance_percent": 51}, "interband_ε2": {"0.5 eV": 63, "0.75 eV": 48, "1 eV": 37, "1.25 eV": 29, "1.5 eV": 26, "2 eV": 22, "3 eV": 23, "5 eV": 10}, "colour_CIELAB": {"L*": 77, "a*": 2, "b*": -1, "C*": 3}, "sunlight_absorbed_by_an_opaque_piece_percent": 42, "daylight_through_a_10_nm_film_percent": 21, "width_of_hyperbolic_range_eV": 0.0, "absorption_of_a_small_sphere_in_water_um2_per_um3": {"400 to 700 nm": 11, "700 to 1350 nm": 4.8}, "mean_interband_ε2_from_800_to_2500_nm": 39}, "structure": {"cell": {"a": 2.984, "c": 9.944}, "sites": [["Ti", "1a", 0, 0, 0], ["Ti", "2g", 0, 0, 0.3023], ["Ta", "1d", 0.5, 0.5, 0.5], ["Co", "2h", 0.5, 0.5, 0.1513]], "relaxed_in": "r²SCAN", "starting_structure": "a calculated one from the Alexandria database"}, "ground_state": {"method": "r²SCAN", "program": "dft", "energy_above_hull_meV_per_atom": 27, "magnetic_order": "ferromagnetic", "kind_of_order_is_decided_in_this_method": false}, "notes_on_the_results": {"notes": ["The free electrons' plasma energy is 3.89 eV (4.4 across c and 2.7 along c). The plasmon is given for light polarised across c, where the crystal conducts best. That polarisation's ε₁ first rises through zero at 1.26 eV, but with an ε₂ of 29 that is too damped to count as a plasmon. The lowest zero that is sharp, or has little loss, is the plasmon at 17.45 eV.", "For light polarised across c, the ε₂ of the transitions between bands is already over 1 at 0.3 eV, the lowest energy that is looked at, so no onset is given. A clear window, in which it stays under 1 just above the plasmon, is looked for only where the plasmon lies under 5 eV.", "At 633 nm, depending on the polarisation, it reflects 55% across c and 51% along c, a contrast of 4 points.", "The absorption of a small sphere of it in water has no strong, clear peak between 0.5 and 5 eV, but rises to 49 μm² per μm³ by 5 eV. The sphere's plasmon needs ε₁ near −3.5 and a small ε₂.", "From 0.3 eV, the lowest energy that is looked at, to 0.58 eV, ε₁ is negative for one polarisation and positive for another, and that is the widest of several such stretches. But to count as hyperbolic it has to be larger in size than ε₂ in both, and no such range is 0.05 eV wide. Within that stretch it comes nearest at 0.40 eV, where ε is −92 + 86i across c and 31 + 105i along c.", "The remaining notes are on the crystal's structure and ground state.", "The magnetic order is undecided, since the lowest states are too close to rank with confidence."]}, "run_times": {"this_property": ["r²SCAN single point with independent-particle optics (6 atoms, 1,152 k-points, 102 bands, k·p interpolation between the k-points, spin-polarised): 2.6 min on 4 vCPUs (AMD EPYC)."]}}